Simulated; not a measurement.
{"property": "adsorption energy", "adsorbate": "BCl3", "adsorbate_name": "boron trichloride", "adsorbate_formula": "BCl3", "surface": "α-quartz SiO₂(10-10) with 7.6 vicinal silanols per nm²", "series": ["Adsorption of BCl3 on hydroxylated SiO₂, changing its form and face"], "definition": "The energy of the slab with one adsorbate, less those of the relaxed clean slab and the free adsorbate, so that a negative one means binding. It has no zero-point, thermal or spin–orbit term.", "method": "Plane-wave PAW DFT, with a dipole correction and Gaussian smearing of 0.01 eV, extrapolated to none. r²SCAN+rVV10 relaxed the slabs at a cutoff of 570 eV with the Γ point. rev-vdW-DF2, RPBE-D3, HSE06-D3 and ωB97M-V are self-consistent single points on those structures, at 510 eV (570 for ωB97M-V). D3 is the dftd3 library's, with zero damping for RPBE and Becke–Johnson damping for HSE06. The free adsorbate is in a box, at Γ. The DFT code's cutoffs are the middle of a smooth edge, and its single points have its search for lower electronic states. The slab's runs have no spin, and that with the adsorbate was tested for a magnetic state.", "slab": "The slab was cut from the bulk crystal, with six planes of Si. Its lowest layers are held at the bulk's places, and their cut bonds are capped with OH. Its top was annealed with the learned potential PET-MAD-S 1.6, and r²SCAN+rVV10 then chose among several forms. Its cell has 30 Si, 70 O and 20 H, and one adsorbate on one side, which is 0.76 per nm².", "search": "The learned potential PET-MAD with D3 and another learned potential proposed poses from 208 starts and 48 further moves. DFT took a few steps in 10 trials, and went on to relax 4. The search was for the whole molecule, and didn't look for its reactions, whose products may lie much lower. Starts were put in contact, so a barrier may lie between the gas and a structure here.", "known_errors": "Against 14 measured energies of small molecules on hydroxylated silica, r²SCAN+rVV10 failed our check. It missed them by 0.51 eV on average (95% of their mean), mostly binding too strongly, and changes between like cases by 0.30 eV (326%). The other methods' errors in the energies were 83% in rev-vdW-DF2, 78% in RPBE-D3, 101% in HSE06-D3 and 93% in ωB97M-V. All but one of those cases set a powder against the best site of a small patch of glass, which has deep hollows and strained Si. They leave out additions across a Si–O bond, by a rule made after the first results. On quartz, the one crystal, r²SCAN+rVV10's error was 5%. None of those adsorbates had B or Cl. In 76 adsorptions of molecules on silicon and, less often, its oxide and nitride, mostly weak ones, the mean differences from our values corrected to CCSD(T) were 8% (0.05 eV) for r²SCAN+rVV10, 10% for rev-vdW-DF2, 12% for ωB97M-V, 15% for RPBE-D3 and 17% for HSE06-D3. In 70 random cases, two searches that were at least as thorough as this one differed by over 0.05 eV in five (by up to 1.2 eV, or about 50%), and in a sixth only one of them found a minimum with the molecule whole. So a lower structure is missed in a few per cent or more. In 25 cases, 1.3 to 2 times the area moved the energy by 0.02 eV on average (1%), and 0.19 at most. In 27 cases on nine crystalline faces, a slab half as thick again moved it by 0.01 eV on average (1%) and 0.08 at most, but on rutile TiO₂(110) the thickness moved it by up to 0.3 eV (12%).", "adsorption_energy_eV": {"r²SCAN+rVV10": -0.71, "rev-vdW-DF2": -0.55, "RPBE-D3": -0.37, "HSE06-D3": -0.75, "ωB97M-V": -0.75}, "agreement": "The 5 functionals agree on the sign. They span 0.38 eV, or 54% of r²SCAN+rVV10's value.", "log10_of_the_desorption_rate_per_s": {"about": "Only an estimate, which takes the binding energy for the barrier. Its prefactor of 1e16 per second is assumed, and could be off by two or three powers of ten. Each 0.1 eV of error in the energy is about another, and r²SCAN+rVV10 mostly binds too strongly, so the true rate is probably higher, and may lie outside the range. A reaction may come first.", "150 °C": {"r²SCAN+rVV10": 8, "range_over_the_functionals": [7, 12]}, "300 °C": {"r²SCAN+rVV10": 10, "range_over_the_functionals": [9, 13]}}, "in_r²SCAN+rVV10": {"geometry": {"about": "A bond here is a distance within 0.4 Å of the sum of two covalent radii, or 0.3 Å with H.", "binding": "Its B is bonded to 1 O of the surface. It accepts 2 hydrogen bonds.", "bonds_to_the_surface": {"adsorbate B (which had bonds to 3 Cl) to surface O (which had bonds to 1 H and 1 Si)": {"ang": [1.54], "bond_index_ICOBI": [0.68]}}, "hydrogen_bonds_ang": [{"surface O–H···Cl": 2.2}, {"surface O–H···Cl": 2.44}], "height_of_its_lowest_B_over_the_outermost_O_ang": 1.6, "its_most_changed_bonds_free_and_adsorbed_ang": {"B–Cl": [[1.739, 1.852], [1.739, 1.85], [1.739, 1.819]]}, "angles_free_and_adsorbed_deg": {"at its bonded B": [[120.0, 120.0, 120.0], [111.1, 111.7, 112.2]]}, "largest_move_in_the_slab_but_for_H_ang": {"O": 0.3}, "shortest_distance_to_its_periodic_images_ang": 8.23}, "parts_of_the_energy_eV": {"straining_the_slab": 0.65, "straining_the_adsorbate": 1.27, "joining_the_two_in_those_shapes": -2.63}, "rVV10's_term_within_the_whole_eV": -0.33, "bader_charges_e": {"net_on_the_adsorbate's_atoms": 0.01, "at_its_closest_bonds_before_and_after": {"adsorbate B (which had bonds to 3 Cl)": [2.12, 2.16], "surface O (which had bonds to 1 H and 1 Si)": [-1.49, -1.57]}}, "dipole_of_the_free_adsorbate_debye": 0.0, "shift_of_the_vacuum_level_on_adsorption_eV": 0.6, "vibrations": {"about": "Harmonic and unscaled. The slab is fixed but for atoms bonded to the adsorbate (unless 6.5 or more times as heavy as their partner), so some modes are partly the slab's. The zero-point change is with all of it fixed. The adsorbed list has only modes with over 12% of their kinetic energy on the adsorbate. Modes against the surface are rough, and those under 100 cm⁻¹ aren't listed.", "free_per_cm": [956, 953, 471, 455, 254, 254], "adsorbed_per_cm": [900, 809, 754, 716, 632, 389, 362, 265, 240, 162, 152, 140], "change_of_zero_point_energy_on_adsorption_eV": 0.03}, "other_relaxed_structures": [{"binding": "No atom of it is within bonding distance of the surface, and it has no ordinary hydrogen bond.", "energy_from_the_same_zero_eV": -0.41}], "structure": {"about": "In Å, from the slab's nearest atom, with z along the outward normal.", "cell_ang": [[11.121, 0.0, 0.0], [0.937, 11.766, 0.0], [0.0, 0.0, 30.0]], "adsorbate": ["B -0.05 -0.40 1.49", "Cl 1.66 -0.15 2.16", "Cl -1.27 0.67 2.29", "Cl -0.56 -2.18 1.58"], "nearest_atoms_of_the_slab": ["O 0.00 0.00 0.00", "H -0.28 1.00 -0.15", "H 2.95 0.25 0.42", "H 0.35 -4.13 0.42", "H -1.54 2.49 0.12", "Si 0.15 -0.95 -1.37", "O 3.60 0.04 -0.27", "H -2.80 -3.88 0.09", "O -0.72 2.35 -0.37", "O 1.23 -2.08 -1.09", "O 0.90 -4.57 -0.24", "O -1.27 -1.60 -1.73", "O -3.43 -2.29 -0.36", "O -2.47 -4.79 0.12", "H 4.26 -1.50 0.08", "O -3.94 2.30 0.09", "O -2.99 0.24 -1.11"]}}, "orbital_levels_from_the_vacuum_eV": {"about": "A thin slab's edges differ from a thick crystal's, and may be those of either face. An empty level within 1.2 eV of the vacuum is left out.", "r²SCAN+rVV10": {"clean_slab_over_the_whole_zone": {"highest_filled": -8.49, "lowest_empty": -2.05}, "free_adsorbate": {"highest_filled": -8.0, "lowest_empty": -2.4}, "with_the_adsorbate_on_the_mesh": {"highest_filled": -7.83, "lowest_empty": -2.62, "shares_of_those_on_the_adsorbate": [0.97, 0.0]}}, "HSE06": {"clean_slab_over_the_whole_zone": {"highest_filled": -9.4, "lowest_empty": -1.85}, "free_adsorbate": {"highest_filled": -8.71, "lowest_empty": -2.19}, "with_the_adsorbate_on_the_mesh": {"highest_filled": -8.49, "lowest_empty": -2.44, "shares_of_those_on_the_adsorbate": [0.97, 0.0]}}}, "runs_below": "They are those on the slab with its adsorbate, and any that ran out of memory. The references' had like inputs, and are left out with their warnings. The first steps were stopped after six on purpose, which the DFT code can call a failure.", "run_times": ["relaxations with a learned potential, and not DFT (124 atoms): 24 s on one shared H100.", "search for poses with the learned potential PET-MAD-S 1.6.0 and D3 (124 atoms): 1,307 s on 16 vCPUs (AMD EPYC).", "r²SCAN+rVV10 first steps from several poses in the DFT code, 3 runs (124 atoms): 111 to 391 s each on 8 vCPUs (AMD EPYC).", "r²SCAN+rVV10 relaxation, 3 runs (124 atoms): 103 to 348 s each on 8 vCPUs (AMD EPYC, Intel Xeon).", "r²SCAN+rVV10 forces at displaced structures, for vibrations, in the DFT code (124 atoms): 636 s on 8 vCPUs (AMD EPYC).", "r²SCAN+rVV10 single point, 3 runs (124 atoms): 70 to 145 s each on 8 vCPUs (AMD EPYC).", "rev-vdW-DF2 and RPBE single points (124 atoms): 71 s on 8 vCPUs (Intel Xeon).", "HSE06 single point (124 atoms): 303 s on 8 vCPUs (AMD EPYC).", "ωB97M-V single point (124 atoms): 711 s on 8 vCPUs (AMD EPYC)."]}